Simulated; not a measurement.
{"formula": "LaCoGa2", "space_group": "Cmmm", "property": "Bader charges", "method": {"name": "r²SCAN, with Bader's analysis of the density", "program": "our DFT code", "known_error": "In our tests on over 100 crystals, our DFT code's and VASP's mean charges of an element differed by 0.01 e in the median, and by about 0.3 e at most, in perchlorates, where our DFT code's match a calculation with all the electrons."}, "notes": ["Sites are numbered by element in the order of the structure's list, and are given only where an element's atoms differ by 0.05 e or more.", "A Bader charge is not an oxidation state: in a salt it's usually smaller, and in an alloy it also counts how the atoms share the space.", "Our own script averages the atoms' charges, and gives any maximum of the density on a bond between two like atoms of a non-metal or metalloid to those atoms.", "Electrons between the atoms, as in an electride, count as an atom's unless the density has a maximum there.", "The remaining notes are on the crystal's structure and ground state.", "r²SCAN puts the magnetic metals Cr, Fe and Co too low in energy beside many of their compounds, so one that has been made can seem unstable, most of all where that element is among its competing phases.", "r²SCAN can give a metal moments that are too large, or that the real one lacks, and can choose the wrong order."], "caution": "The crystal's structure or ground state is in some doubt; see the notes after the results.", "values": {"mean_charges_e": {"La": 1.47, "Co": -0.53, "Ga": -0.47}, "charges_of_unlike_sites_e": {"Ga1": -0.2, "Ga2": -0.21, "Ga3": -0.74}, "mean_basin_volumes_Å3": {"La": 22.6, "Co": 16.0, "Ga": 20.6}}, "structure": {"cell": {"a": 4.244, "b": 17.671, "c": 4.26}, "sites": [["La", "4i", 0, 0.3567, 0], ["Co", "4j", 0, 0.0696, 0.5], ["Ga", "2a", 0, 0, 0], ["Ga", "2c", 0.5, 0, 0.5], ["Ga", "4j", 0, 0.2074, 0.5]], "relaxed_in": "r²SCAN", "starting_structure": "a calculated one from the Alexandria database"}, "ground_state": {"method": "r²SCAN", "program": "our DFT code", "energy_above_hull_meV_per_atom": 101, "magnetic_order": "antiferromagnetic"}, "notes_on_the_results": {"notes": ["The remaining notes are on the crystal's structure and ground state.", "In its magnetic order, a distortion strains the crystal by up to 0.4% and shifts atoms by up to 0.02 Å, which is averaged out in the structure that is given."]}, "run_times": {"this_property": ["Our DFT code, r²SCAN single point with Bader charges (16 atoms, 288 k-points, spin-polarised): 2.0 min on 16 vCPUs (AMD EPYC)."]}}